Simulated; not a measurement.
{"formula": "LaFeGa6", "space_group": "P4/mmm", "property": "magnetic moments under pressure", "method": {"name": "r²SCAN, from cells of slightly less and more volume with the shape and atoms relaxed, at 0 K", "program": "dft", "known_error": "In our tests of r²SCAN on three strongly magnetic metals, the net moment's fall with pressure was within 12% of the measured one in two of them, but three times too small in YFe₂, and in 29 crystals whose d ln m/d ln V was 1 or more, another meta-GGA found no magnetic order in half, and typically differed by a factor of two in the rest."}, "notes": ["The remaining notes are on the crystal's structure and ground state.", "r²SCAN puts the magnetic metals Cr, Fe and Co too low in energy beside many of their compounds, so one that has been made can seem unstable, most of all where that element is among its competing phases.", "r²SCAN can give a metal moments that are too large, or that the real one lacks, and can choose the wrong order."], "values": {"log_moment_slope_with_log_volume": 0.97, "hydrostatic_bulk_modulus_GPa": 82.7}, "structure": {"cell": {"a": 4.32, "c": 7.935}, "sites": [["La", "1a", 0, 0, 0], ["Fe", "1b", 0, 0, 0.5], ["Ga", "2h", 0.5, 0.5, 0.1527], ["Ga", "4i", 0, 0.5, 0.3342]], "relaxed_in": "r²SCAN", "starting_structure": "a calculated one from the Open Quantum Materials Database"}, "ground_state": {"method": "r²SCAN", "program": "dft", "energy_above_hull_meV_per_atom": 16, "magnetic_order": "antiferromagnetic"}, "notes_on_the_results": {"notes": ["With 2% less and more volume (steps of 0.02 in ln V), and the shape and atoms relaxed, in the same magnetic order, the pressure changes by +1.73 and −1.58 GPa, which is a bulk modulus of 82.7 GPa. Each 1% of volume changes a by 0.38% and c by 0.24%.", "The integral of the spin density's size, which is 0.35 μB per atom, changes by −1.93% when squeezed and by +1.94% when stretched, so d ln m/d ln V is 0.97."]}, "run_times": {"this_property": ["r²SCAN relaxation in a fixed cell, 5 runs (16 atoms, 288 k-points, spin-polarised): from 25 s to 51 s (both of those: 2 steps) on 16 vCPUs (Intel Xeon), summing to 2.8 min."]}}